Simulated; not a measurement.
{"formula": "PdGeSbO6", "space_group": "C2/c", "property": "Bader charges", "method": {"name": "r²SCAN, with Bader's analysis of the density", "program": "our DFT code", "known_error": "In our tests on over 100 crystals, our DFT code's and VASP's mean charges of an element differed by 0.01 e in the median, and by about 0.3 e at most, in perchlorates, where our DFT code's match a calculation with all the electrons."}, "notes": ["A Bader charge is not an oxidation state: in a salt it's usually smaller, and in an alloy it also counts how the atoms share the space.", "Our own script averages the atoms' charges, and gives any maximum of the density on a bond between two like atoms of a non-metal or metalloid to those atoms.", "The values leave out spin–orbit coupling.", "The remaining notes are on the crystal's structure and ground state.", "r²SCAN can choose the wrong magnetic order, or give one to a crystal that really has none."], "caution": "The crystal's structure or ground state is in some doubt; see the notes after the results.", "values": {"mean_charges_e": {"Pd": 1.42, "Ge": 2.53, "Sb": 3.06, "O": -1.17}, "mean_basin_volumes_Å3": {"Pd": 12.9, "Ge": 6.0, "Sb": 8.9, "O": 11.7}}, "structure": {"cell": {"a": 5.018, "b": 8.853, "c": 8.819, "beta": 91.29}, "sites": [["Pd", "4a", 0, 0, 0], ["Ge", "4e", 0, 0.3466, 0.25], ["Sb", "4e", 0, 0.6796, 0.25], ["O", "8f", 0.15, 0.4948, 0.8675], ["O", "8f", 0.1734, 0.1969, 0.3642], ["O", "8f", 0.1867, 0.1601, 0.8713]], "relaxed_in": "r²SCAN", "starting_structure": "a calculated one from the Alexandria database"}, "ground_state": {"method": "r²SCAN", "program": "our DFT code", "energy_above_hull_meV_per_atom": 78, "magnetic_order": "ferromagnetic", "kind_of_order_is_decided_in_this_method": false}, "notes_on_the_results": {"notes": ["The remaining notes are on the crystal's structure and ground state.", "The crystal's relaxation began in space group P-31c with 18 atoms in the primitive cell, and didn't keep that symmetry.", "The magnetic order is undecided, since the lowest states are too close to rank with confidence.", "The gap depends on the order: in r²SCAN and on the same k-points, another state, with opposed spins and no net moment, has a gap that is 0.30 eV wider.", "Without a U, the gap in r²SCAN of a compound with moments on an open d shell can be several times too narrow."]}, "run_times": {"this_property": ["Our DFT code, r²SCAN single point with Bader charges (36 atoms, 100 k-points, spin-polarised): 72 s on 16 vCPUs (AMD EPYC)."]}}